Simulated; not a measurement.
{"material": "PdCu₃ on InAlP₂(001)", "family": "metallic compounds on III–V and II–VI semiconductors", "design": {"semiconductor": "InAlP2", "face": "(001)", "contact": "PdCu3"}, "name": "PdCu₃ on InAlP₂(001)", "semiconductor": "InAlP2", "semiconductor_face": "(001)", "contact": "PdCu3", "contact_structure": "relaxed from COD 5910109", "contact_space_group": "Pm-3m", "spin": "none, so any magnetic order is left out", "terminating_element": null, "segregated_element": null, "method": "Periodic cells of alternating semiconductor and contact, each with two interfaces and its own orientation of the contact, which takes the strain. The learned potential PET-MAD chose each cell's endings and arrangement. Our DFT code then relaxed all but the semiconductor's middle in r²SCAN (PAW, 480 eV). A barrier joins r²SCAN's Fermi level to the bulk's HSE06 band edges through the electrostatic potential in that middle, with spin–orbit coupling in the valence edge. It and the interface energy are means of the cell's two interfaces. The interface energy is against the bulk semiconductor and the strained contact, whose strain energy is the learned potential's, at the chemical potentials given, which are in the middle of any range that is left free, and against the pure element for any added atoms. That with no reservoir has each cell at the potentials that favour it least, of those that the two crystals allow with the difference between the two mixed elements held as given. A relaxation has settled once its forces are under 0.12 eV/Å and the next step promises under 0.03 eV, or once they are under 0.35 eV/Å and two steps have gained under 0.03 eV.", "check_against_measurements": {"summary": "This method failed its comparison with measurements on such contacts. Against 47 published barriers of cleanly laid contacts on III–V crystals, nearly all pure metals and two on an antimony-covered face, it was 0.30 eV off (root mean square), and 0.19 eV too low on average. The difference between two contacts on one crystal was 0.22 eV off, which is worse than the 0.17 eV of predicting none, though the difference between two semiconductors under one metal did beat that. These compounds, the ordered alloys and interface energies are unchecked. So these values are this method's, and aren't known to be a real contact's.", "properties": {}}, "notes": ["every interface is clean and at 0 K; the search lets the outer 3 to 4 Å of each crystal mix, which for a reactive metal can take up most or all of the contact, as that may be only 11 Å thick", "the search is short and can miss the lowest arrangement, and the barriers have no image lowering or band bending", "the k-mesh is shifted to leave out the zone's centre, so states at a band's very edge aren't sampled; a negative barrier means that the Fermi level lies in the band, and its size is rough", "VASP supplied the band edges' small steps from the k-mesh to the true extrema, and the spin–orbit shift", "the two mixed elements' chemical potentials differ as the energies of formation of InP and AlP do, or as nearly as the contact allows", "InAlP₂ is an ordered crystal, which stands for the alloy with equal parts"], "caution": "Some of these results are doubtful; see the notes after them.", "electron_barrier_eV": 1.14, "hole_barrier_eV": 1.09, "hse06_band_gap_eV": 2.23, "interface_energy_J_per_m2": 0.58, "interface_energy_with_no_reservoir_J_per_m2": 0.88, "values_are": "means over the cells", "cells_without_a_result": 0, "barrier_standard_error_eV": 0.14, "barrier_standard_error_is": "from the 0.14 eV by which such a contact's cells usually scatter", "chemical_potentials_against_the_elements_eV": {"In": -0.36, "Al": -1.1, "P": -0.36, "Pd": -0.2, "Cu": -0.07}, "cells": [{"contact_face": "(100)", "contact_strains_percent": [-2.3, -2.3], "area_angstrom2": 64.4, "formula": "Al16Cu49In16P36Pd21", "electron_barrier_eV": 1.14, "hole_barrier_eV": 1.09, "interface_energy_J_per_m2": 0.58, "k_mesh": [4, 4, 1], "largest_force_eV_per_angstrom": 0.043, "relaxation_settled": true, "thickest_mixed_layer_angstrom": 2.6, "contact_atoms": 70, "contact_atoms_over_3.6_angstrom_from_the_semiconductors": 28, "structure_from_the_learned_potential": {"lattice_angstrom": [[8.024, 0.0, 0.0], [0.0, 8.024, 0.0], [2.381, 0.334, 36.617]], "species": ["Cu", "Cu", "Cu", "Cu", "Cu", "Cu", "Cu", "Cu", "Cu", "Cu", "P", "P", "Cu", "Cu", "P", "Cu", "Cu", "Cu", "Pd", "Pd", "Pd", "P", "Pd", "Pd", "Pd", "In", "In", "In", "In", "P", "P", "P", "P", "Al", "Al", "Al", "Al", "P", "P", "P", "P", "In", "In", "In", "In", "P", "P", "P", "P", "Al", "Al", "Al", "Al", "P", "P", "P", "P", "In", "In", "In", "In", "P", "P", "P", "P", "Al", "Al", "Al", "Al", "P", "P", "P", "P", "In", "In", "In", "In", "P", "P", "P", "P", "Al", "Al", "Al", "Al", "Pd", "P", "P", "P", "Pd", "Pd", "Pd", "Pd", "Cu", "Cu", "Cu", "Cu", "P", "Cu", "Cu", "Cu", "Cu", "Cu", "Cu", "Cu", "Cu", "Cu", "Cu", "Pd", "Cu", "Pd", "Cu", "Pd", "Cu", "Pd", "Cu", "Pd", "Cu", "Cu", "Cu", "Cu", "Cu", "Cu", "Cu", "Cu", "Cu", "Cu", "Cu", "Pd", "Cu", "Pd", "Cu", "Pd", "Cu", "Pd", "Cu", "Pd", "Cu"], "cartesian_positions_angstrom": [[7.47, 3.009, -14.738], [5.186, 4.021, -14.584], [4.417, 1.511, -14.566], [1.153, 7.966, -14.54], [5.896, 6.353, -14.497], [6.747, 0.682, -14.52], [2.73, 4.761, -14.453], [1.892, 2.373, -14.462], [3.548, 7.161, -14.399], [0.281, 5.387, -14.394], [3.841, 3.155, -13.028], [7.54, 7.129, -12.994], [5.992, 2.372, -12.721], [2.904, 1.0, -12.685], [-0.012, 3.641, -12.729], [1.733, 6.508, -12.614], [3.959, 5.468, -12.391], [6.344, 5.097, -12.347], [0.312, 1.296, -12.334], [5.319, 7.732, -12.174], [2.003, 3.701, -11.725], [3.185, 7.474, -11.124], [4.506, 3.19, -10.675], [7.756, 6.942, -10.652], [7.514, 3.492, -10.439], [6.185, 1.141, -10.024], [2.061, 1.652, -9.932], [5.702, 5.492, -9.798], [1.983, 5.452, -9.76], [4.144, 1.989, -8.401], [0.039, 2.047, -8.359], [7.935, 6.133, -8.313], [3.905, 5.925, -8.13], [8.014, 4.06, -7.05], [4.014, 0.017, -7.026], [8.024, 0.075, -6.979], [4.027, 3.911, -6.934], [6.01, 0.009, -5.7], [6.05, 4.0, -5.688], [2.016, 0.02, -5.701], [1.984, 3.997, -5.7], [6.018, 6.018, -4.14], [6.018, 2.006, -4.14], [2.006, 6.018, -4.14], [2.006, 2.006, -4.14], [0.0, 6.018, -2.588], [0.0, 2.006, -2.588], [4.012, 6.018, -2.588], [4.012, 2.006, -2.588], [0.0, 0.0, -1.294], [8.024, 4.012, -1.294], [4.012, 8.024, -1.294], [4.012, 4.012, -1.294], [6.018, 0.0, 0.0], [6.018, 4.012, 0.0], [2.006, 0.0, 0.0], [2.006, 4.012, 0.0], [6.018, 6.018, 1.552], [6.018, 2.006, 1.552], [2.006, 6.018, 1.552], [2.006, 2.006, 1.552], [0.0, 6.018, 3.104], [0.0, 2.006, 3.104], [4.012, 6.018, 3.104], [4.012, 2.006, 3.104], [0.0, 0.0, 4.398], [8.024, 4.012, 4.398], [4.012, 8.024, 4.398], [4.012, 4.012, 4.398], [6.016, -0.026, 5.671], [6.012, 3.985, 5.694], [2.01, 0.058, 5.723], [2.01, 3.973, 5.691], [2.024, 6.009, 7.17], [5.989, 6.002, 7.226], [6.021, 1.962, 7.239], [2.036, 2.05, 7.37], [0.025, 6.029, 8.682], [3.974, 6.044, 8.758], [7.959, 2.074, 8.901], [4.102, 2.036, 8.939], [8.023, 7.986, 10.01], [3.939, -0.031, 10.159], [4.221, 4.172, 10.216], [7.99, 4.268, 10.259], [6.207, 2.601, 10.745], [2.064, 3.625, 11.272], [6.029, 7.517, 11.3], [1.821, 7.663, 11.547], [6.148, 5.205, 11.841], [1.123, 5.488, 12.467], [3.875, 6.825, 12.506], [2.571, 1.64, 12.524], [0.217, 2.805, 12.65], [7.796, 0.18, 12.664], [5.213, 1.058, 12.746], [3.624, 4.228, 12.748], [5.889, 3.251, 13.057], [5.945, 7.409, 14.426], [7.507, 4.345, 14.458], [1.87, 3.466, 14.473], [5.087, 5.084, 14.487], [4.265, 2.59, 14.54], [1.125, 1.029, 14.563], [6.823, 1.8, 14.554], [2.669, 5.858, 14.563], [3.507, 0.238, 14.579], [0.294, 6.696, 14.578], [4.335, 6.654, 16.393], [6.71, 5.857, 16.399], [1.084, 5.045, 16.411], [3.499, 4.255, 16.405], [5.916, 3.459, 16.41], [0.3, 2.651, 16.432], [2.702, 1.856, 16.428], [5.118, 1.038, 16.417], [7.504, 0.231, 16.431], [1.912, 7.458, 16.447], [5.901, 7.452, 18.326], [5.102, 5.067, 18.308], [2.724, 5.865, 18.295], [1.902, 3.461, 18.298], [7.498, 4.263, 18.3], [6.697, 1.842, 18.304], [4.318, 2.653, 18.293], [3.533, 0.218, 18.293], [1.094, 1.029, 18.297], [0.286, 6.656, 18.294], [4.301, 6.65, 20.262], [6.701, 5.877, 20.208], [1.092, 5.09, 20.156], [3.498, 4.256, 20.197], [5.891, 3.467, 20.19], [0.281, 2.635, 20.116], [2.735, 1.812, 20.134], [5.128, 1.04, 20.236], [7.517, 0.229, 20.195], [1.905, 7.457, 20.163]]}, "structure_relaxed_in_r2scan": {"lattice_angstrom": [[8.024, 0.0, 0.0], [0.0, 8.024, 0.0], [2.358, 0.354, 36.622]], "species": ["Cu", "Cu", "Cu", "Cu", "Cu", "Cu", "Cu", "Cu", "Cu", "Cu", "P", "P", "Cu", "Cu", "P", "Cu", "Cu", "Cu", "Pd", "Pd", "Pd", "P", "Pd", "Pd", "Pd", "In", "In", "In", "In", "P", "P", "P", "P", "Al", "Al", "Al", "Al", "P", "P", "P", "P", "In", "In", "In", "In", "P", "P", "P", "P", "Al", "Al", "Al", "Al", "P", "P", "P", "P", "In", "In", "In", "In", "P", "P", "P", "P", "Al", "Al", "Al", "Al", "P", "P", "P", "P", "In", "In", "In", "In", "P", "P", "P", "P", "Al", "Al", "Al", "Al", "Pd", "P", "P", "P", "Pd", "Pd", "Pd", "Pd", "Cu", "Cu", "Cu", "Cu", "P", "Cu", "Cu", "Cu", "Cu", "Cu", "Cu", "Cu", "Cu", "Cu", "Cu", "Pd", "Cu", "Pd", "Cu", "Pd", "Cu", "Pd", "Cu", "Pd", "Cu", "Cu", "Cu", "Cu", "Cu", "Cu", "Cu", "Cu", "Cu", "Cu", "Cu", "Pd", "Cu", "Pd", "Cu", "Pd", "Cu", "Pd", "Cu", "Pd", "Cu"], "cartesian_positions_angstrom": [[7.494, 2.995, -14.719], [5.213, 4.01, -14.596], [4.426, 1.493, -14.566], [1.155, 7.931, -14.565], [5.902, 6.349, -14.518], [6.751, 0.679, -14.542], [2.74, 4.775, -14.433], [1.906, 2.363, -14.475], [3.54, 7.155, -14.404], [0.298, 5.373, -14.372], [3.865, 3.164, -13.063], [7.525, 7.144, -13.006], [5.998, 2.347, -12.713], [2.951, 1.034, -12.643], [-0.017, 3.66, -12.718], [1.715, 6.545, -12.589], [3.926, 5.475, -12.322], [6.336, 5.1, -12.368], [0.34, 1.299, -12.42], [5.313, 7.727, -12.242], [2.024, 3.696, -11.766], [3.201, 7.475, -11.128], [4.55, 3.261, -10.692], [7.758, 6.997, -10.665], [7.532, 3.468, -10.465], [6.153, 1.155, -10.016], [2.042, 1.684, -9.928], [5.741, 5.513, -9.785], [1.949, 5.446, -9.77], [4.13, 1.974, -8.411], [0.023, 2.039, -8.343], [7.928, 6.133, -8.297], [3.89, 5.916, -8.157], [8.018, 4.054, -7.042], [3.988, 0.007, -7.033], [7.997, 0.073, -6.968], [4.033, 3.905, -6.946], [5.983, 0.005, -5.695], [6.047, 4.0, -5.688], [1.998, 0.017, -5.7], [1.991, 3.998, -5.699], [6.018, 6.018, -4.14], [6.018, 2.006, -4.14], [2.006, 6.018, -4.14], [2.006, 2.006, -4.14], [0.0, 6.018, -2.588], [0.0, 2.006, -2.588], [4.012, 6.018, -2.588], [4.012, 2.006, -2.588], [0.0, 0.0, -1.294], [8.024, 4.012, -1.294], [4.012, 8.024, -1.294], [4.012, 4.012, -1.294], [6.018, 0.0, 0.0], [6.018, 4.012, 0.0], [2.006, 0.0, 0.0], [2.006, 4.012, 0.0], [6.018, 6.018, 1.552], [6.018, 2.006, 1.552], [2.006, 6.018, 1.552], [2.006, 2.006, 1.552], [0.0, 6.018, 3.104], [0.0, 2.006, 3.104], [4.012, 6.018, 3.104], [4.012, 2.006, 3.104], [0.0, 0.0, 4.398], [8.024, 4.012, 4.398], [4.012, 8.024, 4.398], [4.012, 4.012, 4.398], [6.014, -0.027, 5.676], [6.011, 3.979, 5.7], [2.01, 0.069, 5.728], [2.007, 3.969, 5.692], [2.026, 6.008, 7.154], [5.985, 5.996, 7.224], [6.017, 1.952, 7.24], [2.03, 2.059, 7.384], [0.025, 6.054, 8.665], [3.97, 6.008, 8.755], [7.946, 2.094, 8.909], [4.098, 2.011, 8.943], [8.026, 8.0, 9.997], [3.924, -0.067, 10.142], [4.23, 4.143, 10.212], [8.007, 4.325, 10.264], [6.257, 2.627, 10.745], [2.054, 3.586, 11.254], [6.034, 7.516, 11.273], [1.812, 7.649, 11.539], [6.126, 5.223, 11.885], [1.123, 5.461, 12.488], [3.875, 6.892, 12.519], [2.554, 1.634, 12.569], [0.21, 2.81, 12.641], [7.804, 0.138, 12.674], [5.254, 1.071, 12.745], [3.614, 4.234, 12.726], [5.9, 3.278, 13.099], [5.95, 7.406, 14.45], [7.523, 4.344, 14.489], [1.872, 3.47, 14.493], [5.082, 5.093, 14.495], [4.256, 2.596, 14.541], [1.119, 1.024, 14.597], [6.823, 1.792, 14.563], [2.679, 5.866, 14.57], [3.514, 0.248, 14.612], [0.305, 6.693, 14.592], [4.334, 6.652, 16.407], [6.712, 5.856, 16.415], [1.091, 5.054, 16.425], [3.499, 4.258, 16.412], [5.907, 3.459, 16.421], [0.296, 2.655, 16.44], [2.702, 1.864, 16.446], [5.118, 1.039, 16.426], [7.504, 0.23, 16.444], [1.913, 7.462, 16.451], [5.894, 7.454, 18.334], [5.104, 5.067, 18.318], [2.728, 5.872, 18.306], [1.903, 3.473, 18.309], [7.499, 4.262, 18.307], [6.697, 1.845, 18.312], [4.317, 2.656, 18.303], [3.532, 0.225, 18.31], [1.093, 1.029, 18.31], [0.284, 6.659, 18.31], [4.297, 6.645, 20.266], [6.696, 5.881, 20.216], [1.092, 5.093, 20.168], [3.493, 4.261, 20.196], [5.887, 3.473, 20.206], [0.282, 2.646, 20.112], [2.726, 1.825, 20.144], [5.118, 1.048, 20.243], [7.504, 0.238, 20.196], [1.899, 7.46, 20.165]]}}], "notes_on_the_results": {"notes": ["in cell 1 the two interfaces together are rich in the semiconductor's anions, as the search could choose among a face's endings and add atoms; a real contact with fewer to draw on could have another barrier", "in its cell the two crystals have mixed, so the interface isn't abrupt: the barrier there is that of the mixed layer found, and not of the contact's own crystal and face, and the interface energy includes the heat of that reaction, as far as this thin cell and short search let it go", "the search could add or remove atoms at the chemical potentials given, as if from a reservoir, and the interface energy includes what that gained; had the two crystals been their only source, with pure elements left over or the alloy's proportions shifted, the same cells would give 0.88 J/m², or less if those elements reacted in turn", "along (001) this ordered alloy is a stack of pure planes, and the search tried only three of each face's four endings, so which parent compound's layer meets the contact, and a surplus of up to a plane, may come from that limit or from only a slight preference"]}, "run_times": ["structure search with the learned potential PET-MAD (138 atoms): 909 s on 16 vCPUs (AMD EPYC).", "r²SCAN relaxation in our DFT code (138 atoms): 120 s on 16 vCPUs (AMD EPYC).", "r²SCAN single point in our DFT code (138 atoms): 1,267 s on 16 vCPUs (AMD EPYC)."]}